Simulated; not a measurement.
{"formula": "Ge2SiAs3", "space_group": "C2/m", "property": "band gap under pressure", "method": {"name": "r²SCAN+rVV10, from cells of slightly less and more volume with the shape and atoms relaxed, at 0 K", "program": "dft", "known_error": "In our tests of r²SCAN on nine mostly stiff crystals without moments, the gap's dE/d ln V was on average 1.0 eV from the measured one and its dE/dP 7 meV per GPa, though a soft crystal's error per GPa can be many times that."}, "notes": ["Its molecules, chains or layers are only weakly bound to one another, so the modulus, and any slope per GPa, is rough."], "caution": "Some of these results are doubtful; see the notes after them.", "structure": {"cell": {"a": 16.044, "b": 3.742, "c": 9.652, "beta": 104.11}, "sites": [["Ge", "4i", 0.0673, 0, 0.0931], ["Ge", "4i", 0.3684, 0, 0.5804], ["Si", "4i", 0.2604, 0, 0.7124], ["As", "4i", 0.0345, 0, 0.3311], ["As", "4i", 0.3354, 0, 0.319], ["As", "4i", 0.3435, 0, 0.9516]], "relaxed_in": "r²SCAN+rVV10", "starting_structure": "a calculated one from the Open Quantum Materials Database"}, "values": {"gap_slope_with_pressure_meV_per_GPa": null, "gap_slope_with_log_volume_eV": null, "least_direct_gap_slope_with_log_volume_eV": 4.59, "hydrostatic_bulk_modulus_GPa": 22.7}, "ground_state": {"method": "r²SCAN+rVV10", "program": "dft", "energy_above_hull_meV_per_atom": 2, "band_gap_eV": 0.86, "magnetic_order": "none"}, "notes_on_the_results": {"notes": ["With 2% less and more volume (steps of 0.02 in ln V), and the shape and atoms relaxed, the pressure changes by +0.50 and −0.41 GPa, which is a bulk modulus of 22.7 GPa. Each 1% of volume changes a by 0.71%, b by 0.04% and c by 0.46%, and the angles too.", "The r²SCAN+rVV10 gap changes by −67 meV when squeezed and by +82 meV when stretched. Those make no single slope. The squeezed side alone gives a dE/d ln V of 3.34 eV and the stretched side 4.11, and neither counts as a result.", "The least direct gap changes by −88 meV when squeezed and by +95 meV when stretched, so its dE/d ln V is 4.59 eV and its dE/dP is −202.6 meV per GPa.", "The remaining notes are on the crystal's structure and ground state.", "At its size, the gap in r²SCAN+rVV10 is typically 20 to 40% too narrow, by our tests, and can be under half the real one."]}, "run_times": {"this_property": ["r²SCAN+rVV10 relaxation in a fixed cell, 9 runs (12 atoms, 144 k-points): from 13 s (3 steps) to 21 s (6 steps) on 16 vCPUs (AMD EPYC), summing to 2.5 min.", "r²SCAN+rVV10 single point with band energies, 3 runs (12 atoms): from 8 s (36 k-points, bands at 39 k-points) to 15 s (96 k-points, bands at 62 k-points) on 16 vCPUs (AMD EPYC), summing to 33 s.", "Together these used 48 vCPU-minutes."]}}